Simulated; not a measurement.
{"material": "amorphous Ta₀.₈La₀.₂O₂.₃ on GaN", "family": "amorphous insulators on GaN and silicon carbide", "design": {"channel": "GaN", "host": "Ta", "guest": "La", "share": 0.2, "nitrogen": 0}, "what": "one cell of amorphous Ta₀.₈La₀.₂O₂.₃", "formula": "La6Ta24O69", "method": "Quenched from the melt with the learned potential PET-MAD, which also gave the vibrations, and relaxed with its cell in r²SCAN (our DFT code). The gap with vibrations is from one snapshot, so its difference from the gap at rest is noisy. A gap is at Γ. It passes over one filled level for every 20 anions, and up to as many empty ones that are spread over fewer than ten atoms. The optical permittivity is from r²SCAN in VASP.", "check_against_measurements": {"summary": "Barriers for holes were compared with 18 photoemission values from three groups, mostly of simple oxides on GaN. A change of insulator within one group's values was 0.63 eV off, against 1.03 eV for predicting no change, but among the metal oxides alone it was hardly better than predicting no change. Barriers for electrons failed the same check (1.6 eV off, no better than no change), and oxynitrides, the interface's own dipole and the other properties are unchecked.", "properties": {"barrier for holes": {"bar": "missed, with an error in a change of 0.63 eV, where 0.5 was allowed and predicting no change gives 1.03", "least_change_taken_as_resolved": "0.65 eV"}}, "failed": {"barrier for electrons": "an error in a change of 1.63 eV, against a bar of 0.50 and 1.60 for predicting no change"}}, "known_limit": "Against 12 measured cases on GaN and SiC, ten of this method's conduction edges were within about 0.8 eV, as often high as low. MgO's was about 3 eV too low, and that of an oxide of Al and Ti 1.5 eV too high. So a change in the barrier for electrons between insulators was no better than predicting none.", "caveats": ["By our own rule, a cell is partly crystallised if its cations' strongest Bragg peak is over half a perfect crystal's. Glassy ones have 0.15 to 0.4 of it, and some lie between.", "The hybrid's gaps of these glasses can miss those of real films by about 2 eV either way. Silica's is 9.9 eV against a measured 8.9 (Afanas'ev and Stesmans, 2000), and MgO's barriers on GaN are 2.3 eV for holes and 0.1 for electrons, against a measured 1.2 and 2.8 (Supardan and colleagues, 2019)."], "quench_ps": 13.8, "partly_crystallised": false, "density_g_cm3": 7.188, "optical_permittivity_zz": 4.176, "gap_ev": {"r2scan": 4.022, "hse06": 5.095, "dielectric_dependent_pbe0": 5.765, "dielectric_dependent_pbe0_with_vibrations": 5.495}, "cations": {"La": {"anions_around": 7.5, "median_bond_angstrom": 2.511}, "Ta": {"anions_around": 5.75, "median_bond_angstrom": 1.984}}, "largest_force_left_ev_angstrom": 0.044, "structure_from_learned_potential": {"lattice_angstrom": [[11.321, 0.0, 0.0], [0.0, 11.321, 0.0], [0.0, 0.0, 11.321]], "sites_fractional": [["O", 0.7027, 0.5795, 0.5587], ["Ta", 0.1209, 0.2349, 0.8675], ["Ta", 0.5884, 0.3201, 0.7802], ["Ta", 0.4508, 0.7452, 0.632], ["O", 0.6035, 0.9459, 0.8635], ["O", 0.2235, 0.3749, 0.8379], ["O", 0.5022, 0.2827, 0.3736], ["Ta", 0.9038, 0.987, 0.6495], ["La", 0.8587, 0.1489, 0.9563], ["O", 0.5908, 0.6392, 0.0318], ["O", 0.9763, 0.1106, 0.5574], ["O", 0.0209, 0.8666, 0.0455], ["Ta", 0.2566, 0.232, 0.5895], ["Ta", 0.4106, 0.7911, 0.3639], ["O", 0.4577, 0.4263, 0.8156], ["O", 0.5308, 0.1318, 0.7671], ["O", 0.5615, 0.8135, 0.2501], ["O", 0.8946, 0.1562, 0.1649], ["Ta", 0.8276, 0.4943, 0.6342], ["O", 0.0979, 0.0727, 0.9317], ["Ta", 0.6104, 0.7788, 0.9173], ["La", 0.2526, 0.5468, 0.2342], ["O", 0.3298, 0.3723, 0.6223], ["O", 0.3587, 0.1442, 0.2446], ["O", 0.1478, 0.2897, 0.486], ["O", 0.7752, 0.1253, 0.6524], ["O", 0.1265, 0.1551, 0.1973], ["O", 0.6926, 0.5009, 0.2227], ["O", 0.1127, 0.3947, 0.2667], ["Ta", 0.8946, 0.6452, 0.8861], ["O", 0.6919, 0.8399, 0.0549], ["O", 0.1611, 0.5476, 0.6744], ["Ta", 0.6671, 0.9409, 0.19], ["O", 0.9517, 0.2737, 0.3691], ["O", 0.5815, 0.0588, 0.2695], ["O", 0.4714, 0.6083, 0.2896], ["O", 0.274, 0.7514, 0.2729], ["Ta", 0.3583, 0.3729, 0.9559], ["O", 0.9566, 0.3922, 0.5753], ["O", 0.4176, 0.0544, 0.0208], ["O", 0.5477, 0.7177, 0.7679], ["O", 0.7075, 0.429, 0.75], ["Ta", 0.6092, 0.0209, 0.6597], ["O", 0.5523, 0.302, 0.6262], ["O", 0.2634, 0.232, 0.0015], ["O", 0.8724, 0.6139, 0.0431], ["La", 0.9626, 0.0382, 0.3371], ["O", 0.1532, 0.5513, 0.435], ["O", 0.8994, 0.4148, 0.1592], ["La", 0.7683, 0.7561, 0.4801], ["O", 0.9047, 0.5122, 0.7949], ["O", 0.9296, 0.884, 0.5193], ["Ta", 0.5549, 0.0975, 0.9433], ["O", 0.576, 0.0714, 0.5114], ["O", 0.4829, 0.9109, 0.655], ["O", 0.3633, 0.4389, 0.101], ["O", 0.0335, 0.6539, 0.2057], ["O", 0.4899, 0.2658, 0.9518], ["O", 0.8959, 0.9788, 0.8318], ["Ta", 0.2688, 0.0997, 0.1203], ["O", 0.2176, 0.6944, 0.0606], ["O", 0.0353, 0.2885, 0.0159], ["O", 0.6718, 0.0652, 0.06], ["O", 0.4033, 0.9478, 0.369], ["O", 0.9779, 0.2387, 0.7993], ["Ta", 0.6106, 0.6378, 0.1956], ["Ta", 0.0502, 0.4236, 0.4289], ["Ta", 0.3006, 0.7312, 0.9208], ["O", 0.0678, 0.8686, 0.31], ["O", 0.4409, 0.7944, 0.9664], ["La", 0.1072, 0.7249, 0.5883], ["O", 0.3071, 0.7104, 0.7394], ["O", 0.76, 0.7275, 0.8461], ["Ta", 0.4723, 0.1248, 0.3778], ["O", 0.3155, 0.559, 0.8983], ["Ta", 0.0012, 0.2822, 0.1813], ["O", 0.2286, 0.9407, 0.133], ["Ta", 0.3091, 0.5159, 0.7253], ["O", 0.0582, 0.9162, 0.7033], ["O", 0.7811, 0.1311, 0.4092], ["Ta", 0.1214, 0.8075, 0.1715], ["O", 0.5416, 0.7487, 0.4857], ["O", 0.9169, 0.5231, 0.3729], ["O", 0.7494, 0.3641, 0.5265], ["O", 0.2182, 0.8713, 0.883], ["O", 0.0258, 0.7364, 0.8475], ["O", 0.3471, 0.13, 0.5039], ["Ta", 0.0552, 0.915, 0.8808], ["O", 0.4303, 0.5696, 0.6131], ["O", 0.2028, 0.1636, 0.7298], ["O", 0.7397, 0.9072, 0.6411], ["Ta", 0.8446, 0.2263, 0.5147], ["Ta", 0.8798, 0.571, 0.2162], ["La", 0.5558, 0.4449, 0.4813], ["O", 0.319, 0.7663, 0.511], ["O", 0.9134, 0.6403, 0.5978], ["O", 0.766, 0.6956, 0.2641], ["O", 0.6893, 0.2182, 0.8859], ["O", 0.7984, 0.9267, 0.2786]]}, "structure_after_r2scan": {"lattice_angstrom": [[11.318, -0.026, 0.205], [-0.026, 11.446, 0.265], [0.205, 0.265, 11.209]], "sites_fractional": [["O", 0.7042, 0.5798, 0.5496], ["Ta", 0.1244, 0.2354, 0.8668], ["Ta", 0.5856, 0.3146, 0.7779], ["Ta", 0.4492, 0.747, 0.6322], ["O", 0.6002, 0.9378, 0.868], ["O", 0.2284, 0.3754, 0.8381], ["O", 0.5157, 0.282, 0.3696], ["Ta", 0.8987, 0.9872, 0.654], ["La", 0.8618, 0.1543, 0.9576], ["O", 0.5858, 0.626, 0.0256], ["O", 0.9708, 0.1114, 0.5562], ["O", 0.0209, 0.859, 0.044], ["Ta", 0.2663, 0.2386, 0.5878], ["Ta", 0.4057, 0.7959, 0.3626], ["O", 0.4599, 0.4249, 0.8125], ["O", 0.5296, 0.1259, 0.7693], ["O", 0.5612, 0.8186, 0.2613], ["O", 0.8963, 0.1602, 0.1671], ["Ta", 0.8283, 0.4947, 0.6274], ["O", 0.0912, 0.0725, 0.9307], ["Ta", 0.6046, 0.7682, 0.9165], ["La", 0.2607, 0.5486, 0.2301], ["O", 0.3307, 0.3822, 0.6154], ["O", 0.36, 0.1528, 0.2478], ["O", 0.1498, 0.2881, 0.4902], ["O", 0.7691, 0.1232, 0.6538], ["O", 0.1259, 0.1562, 0.2044], ["O", 0.6915, 0.517, 0.2274], ["O", 0.1154, 0.3964, 0.2588], ["Ta", 0.8932, 0.6449, 0.8814], ["O", 0.6744, 0.8136, 0.0732], ["O", 0.16, 0.5513, 0.6739], ["Ta", 0.6707, 0.9395, 0.1933], ["O", 0.9562, 0.2731, 0.3709], ["O", 0.585, 0.0581, 0.2636], ["O", 0.4727, 0.6183, 0.2851], ["O", 0.2705, 0.7546, 0.2725], ["Ta", 0.3614, 0.3676, 0.9565], ["O", 0.9564, 0.3929, 0.576], ["O", 0.4251, 0.0512, 0.0355], ["O", 0.5438, 0.7133, 0.7717], ["O", 0.7085, 0.4206, 0.7449], ["Ta", 0.605, 0.0168, 0.6605], ["O", 0.5476, 0.3006, 0.6243], ["O", 0.2636, 0.2235, 0.9993], ["O", 0.8761, 0.6116, 0.0423], ["La", 0.965, 0.0403, 0.3406], ["O", 0.1638, 0.5404, 0.4271], ["O", 0.8951, 0.4145, 0.1668], ["La", 0.7716, 0.7626, 0.476], ["O", 0.8956, 0.5154, 0.7915], ["O", 0.93, 0.8867, 0.5251], ["Ta", 0.5593, 0.0885, 0.9433], ["O", 0.5739, 0.0669, 0.5092], ["O", 0.4769, 0.9091, 0.6632], ["O", 0.3641, 0.4255, 0.103], ["O", 0.0321, 0.6541, 0.2082], ["O", 0.4899, 0.2583, 0.9489], ["O", 0.8948, 0.9811, 0.8356], ["Ta", 0.2696, 0.1014, 0.129], ["O", 0.2137, 0.6915, 0.062], ["O", 0.0393, 0.2939, 0.0139], ["O", 0.6854, 0.047, 0.0509], ["O", 0.3977, 0.9507, 0.3636], ["O", 0.9844, 0.2448, 0.7971], ["Ta", 0.615, 0.6554, 0.1874], ["Ta", 0.0549, 0.4202, 0.4254], ["Ta", 0.2993, 0.7282, 0.9193], ["O", 0.0539, 0.8627, 0.3108], ["O", 0.4352, 0.7883, 0.9733], ["La", 0.1029, 0.7349, 0.5991], ["O", 0.3026, 0.7091, 0.7392], ["O", 0.7603, 0.7319, 0.8479], ["Ta", 0.476, 0.1282, 0.3736], ["O", 0.316, 0.5563, 0.8993], ["Ta", 0.0003, 0.2881, 0.1811], ["O", 0.2212, 0.9453, 0.1351], ["Ta", 0.3063, 0.5173, 0.7247], ["O", 0.0586, 0.9244, 0.7015], ["O", 0.7782, 0.1366, 0.4075], ["Ta", 0.1193, 0.8053, 0.1756], ["O", 0.5405, 0.7566, 0.4855], ["O", 0.9197, 0.5184, 0.3753], ["O", 0.7508, 0.3673, 0.5196], ["O", 0.2179, 0.8693, 0.8788], ["O", 0.0237, 0.7388, 0.8365], ["O", 0.3513, 0.1335, 0.502], ["Ta", 0.0568, 0.9175, 0.8804], ["O", 0.4341, 0.5745, 0.6145], ["O", 0.2136, 0.1683, 0.7326], ["O", 0.7361, 0.9075, 0.6444], ["Ta", 0.8399, 0.2271, 0.5119], ["Ta", 0.8782, 0.5726, 0.2196], ["La", 0.5611, 0.4496, 0.473], ["O", 0.3169, 0.7685, 0.5147], ["O", 0.9136, 0.6431, 0.5925], ["O", 0.774, 0.7009, 0.2658], ["O", 0.6878, 0.2104, 0.8847], ["O", 0.798, 0.9286, 0.286]]}, "run_times": ["r²SCAN and HSE06 on the channel's crystal in our DFT code (4 atoms): 11 s on 16 vCPUs (Intel Xeon).", "melt, quench and vibrations of the glass with PET-MAD, 6 runs (99 atoms): 1,501 to 2,446 s each on 4 vCPUs (AMD EPYC).", "r²SCAN relaxation of the glass in our DFT code, 6 runs (99 atoms): 170 to 598 s each on 16 vCPUs (AMD EPYC, Intel Xeon).", "levels of the glass in our DFT code, once with HSE06 and twice with dielectric-dependent PBE0, 6 runs (99 atoms): 294 to 474 s each on 16 vCPUs (AMD EPYC, Intel Xeon).", "melt and quench of the insulator on the channel with PET-MAD, 10 runs (276 atoms): 881 to 4,053 s each on 16 vCPUs (AMD EPYC, Intel Xeon).", "r²SCAN relaxation of the stack in our DFT code, 10 runs (366 atoms): 393 to 1,112 s each on 16 vCPUs (AMD EPYC, Intel Xeon)."]}